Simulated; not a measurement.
{"series": "A free film of a compound in the phase polar orthorhombic (Pca2₁) with (001) faces, 6 layers of cations thick, with its lattice free, with 1 × (OH⁻ added on the polarisation's positive face and H⁺ added on its negative one) in the cell", "what_changes": "the compound", "about": "These values are gathered from the members' own records, and the series may have further members that aren't given here. A pair of members is compared in the methods that have both. The methods disagree on it if two put it in opposite orders, each by more than any stated margin, and it's otherwise too close to tell if one is within that margin. Signs are counted likewise. A percentage is null where the mean size is within the margin. Agreement between methods doesn't show that they're right.", "quantities": [{"quantity": "the mean surface energy of its two faces, against free H2O at 0 K, in J/m²", "methods_and_checks": ["Single points, in VASP unless another code is named, on r²SCAN+rVV10 structures that the learned potential PET-MAD searched, at 0 K with static nuclei. One-shot HSE06 is HSE06's energy and levels on r²SCAN+rVV10's orbitals, without self-consistency. It hasn't been checked against measurements. A search with twice the effort, from another seed, found a lower form, by over 0.02 J/m², in 3 of 34 films with an ending or moved ions that keep their phase. The largest gain was 0.09 J/m², or 8% of their mean surface energy. The records give the forms so found, but a film with no such start may have missed as much."], "members": [{"member": "HfO2", "r²SCAN+rVV10": 1.522, "r²SCAN": 1.325, "PBEsol": 1.227, "LDA": 1.32, "one-shot HSE06": 1.239, "HSE06": 1.235}, {"member": "ZrO2", "r²SCAN+rVV10": 1.375, "r²SCAN": 1.196, "PBEsol": 1.111, "LDA": 1.207, "one-shot HSE06": 1.133, "HSE06": 1.132}, {"member": "Hf0.5Zr0.5O2", "r²SCAN+rVV10": 1.428, "r²SCAN": 1.24, "PBEsol": 1.154, "LDA": 1.25, "one-shot HSE06": 1.169, "HSE06": 1.166}], "agreement": {"margin": 0.02, "all methods": {"on_each_member's_sign": {"agree": 3, "disagree": 0}, "on_each_pair's_order": {"agree": 3, "disagree": 0}}, "r²SCAN against r²SCAN+rVV10": {"on_each_member's_sign": {"agree": 3, "disagree": 0}, "on_each_pair's_order": {"agree": 3, "disagree": 0}, "mean_difference": -0.188, "mean_absolute_difference_as_percent_of_the_mean_size": 13.0, "mean_absolute_difference_in_changes_between_members_as_percent_of_their_mean_size": 12.2}, "PBEsol against r²SCAN+rVV10": {"on_each_member's_sign": {"agree": 3, "disagree": 0}, "on_each_pair's_order": {"agree": 3, "disagree": 0}, "mean_difference": -0.278, "mean_absolute_difference_as_percent_of_the_mean_size": 19.3, "mean_absolute_difference_in_changes_between_members_as_percent_of_their_mean_size": 21.1}, "LDA against r²SCAN+rVV10": {"on_each_member's_sign": {"agree": 3, "disagree": 0}, "on_each_pair's_order": {"agree": 3, "disagree": 0}, "mean_difference": -0.183, "mean_absolute_difference_as_percent_of_the_mean_size": 12.7, "mean_absolute_difference_in_changes_between_members_as_percent_of_their_mean_size": 23.1}, "one-shot HSE06 against r²SCAN+rVV10": {"on_each_member's_sign": {"agree": 3, "disagree": 0}, "on_each_pair's_order": {"agree": 3, "disagree": 0}, "mean_difference": -0.261, "mean_absolute_difference_as_percent_of_the_mean_size": 18.1, "mean_absolute_difference_in_changes_between_members_as_percent_of_their_mean_size": 27.9}, "HSE06 against r²SCAN+rVV10": {"on_each_member's_sign": {"agree": 3, "disagree": 0}, "on_each_pair's_order": {"agree": 3, "disagree": 0}, "mean_difference": -0.264, "mean_absolute_difference_as_percent_of_the_mean_size": 18.3, "mean_absolute_difference_in_changes_between_members_as_percent_of_their_mean_size": 29.9}}}, {"quantity": "the film's energy over the compound's usual crystal, against free H2O at 0 K, in meV per cation", "methods_and_checks": ["Single points, in VASP unless another code is named, on r²SCAN+rVV10 structures that the learned potential PET-MAD searched, at 0 K with static nuclei. One-shot HSE06 is HSE06's energy and levels on r²SCAN+rVV10's orbitals, without self-consistency. It hasn't been checked against measurements. A search with twice the effort, from another seed, found a lower form, by over 0.02 J/m², in 3 of 34 films with an ending or moved ions that keep their phase. The largest gain was 0.09 J/m², or 8% of their mean surface energy. The records give the forms so found, but a film with no such start may have missed as much."], "members": [{"member": "HfO2", "r²SCAN+rVV10": 459.7, "r²SCAN": 422.9, "PBEsol": 394.4, "LDA": 408.3, "one-shot HSE06": 409.6, "HSE06": 409.0}, {"member": "ZrO2", "r²SCAN+rVV10": 416.6, "r²SCAN": 381.9, "PBEsol": 360.8, "LDA": 375.2, "one-shot HSE06": 377.1, "HSE06": 376.9}, {"member": "Hf0.5Zr0.5O2", "r²SCAN+rVV10": 432.3, "r²SCAN": 396.4, "PBEsol": 373.2, "LDA": 387.6, "one-shot HSE06": 388.4, "HSE06": 387.9}], "agreement": {"margin": 3.0, "all methods": {"on_each_member's_sign": {"agree": 3, "disagree": 0}, "on_each_pair's_order": {"agree": 3, "disagree": 0}}, "r²SCAN against r²SCAN+rVV10": {"on_each_member's_sign": {"agree": 3, "disagree": 0}, "on_each_pair's_order": {"agree": 3, "disagree": 0}, "mean_difference": -35.8, "mean_absolute_difference_as_percent_of_the_mean_size": 8.2, "mean_absolute_difference_in_changes_between_members_as_percent_of_their_mean_size": 4.9}, "PBEsol against r²SCAN+rVV10": {"on_each_member's_sign": {"agree": 3, "disagree": 0}, "on_each_pair's_order": {"agree": 3, "disagree": 0}, "mean_difference": -60.1, "mean_absolute_difference_as_percent_of_the_mean_size": 13.8, "mean_absolute_difference_in_changes_between_members_as_percent_of_their_mean_size": 22.0}, "LDA against r²SCAN+rVV10": {"on_each_member's_sign": {"agree": 3, "disagree": 0}, "on_each_pair's_order": {"agree": 3, "disagree": 0}, "mean_difference": -45.8, "mean_absolute_difference_as_percent_of_the_mean_size": 10.5, "mean_absolute_difference_in_changes_between_members_as_percent_of_their_mean_size": 23.2}, "one-shot HSE06 against r²SCAN+rVV10": {"on_each_member's_sign": {"agree": 3, "disagree": 0}, "on_each_pair's_order": {"agree": 3, "disagree": 0}, "mean_difference": -44.5, "mean_absolute_difference_as_percent_of_the_mean_size": 10.2, "mean_absolute_difference_in_changes_between_members_as_percent_of_their_mean_size": 24.6}, "HSE06 against r²SCAN+rVV10": {"on_each_member's_sign": {"agree": 3, "disagree": 0}, "on_each_pair's_order": {"agree": 3, "disagree": 0}, "mean_difference": -44.9, "mean_absolute_difference_as_percent_of_the_mean_size": 10.3, "mean_absolute_difference_in_changes_between_members_as_percent_of_their_mean_size": 25.5}}}, {"quantity": "the film's gap, in eV", "methods_and_checks": ["Single points, in VASP unless another code is named, on r²SCAN+rVV10 structures that the learned potential PET-MAD searched, at 0 K with static nuclei. One-shot HSE06 is HSE06's energy and levels on r²SCAN+rVV10's orbitals, without self-consistency. The crystals' ionisation energies in HSE06, one-shot or self-consistent, against 9 from photoemission on oxides and GaN: 7% off on average (our mark is 10%), and 3 are too large in size; the changes between them are 71% off (mark 50%), and 24 of 27 go the right way. This missed our marks. A search with twice the effort, from another seed, found a lower form, by over 0.02 J/m², in 3 of 34 films with an ending or moved ions that keep their phase. The largest gain was 0.09 J/m², or 8% of their mean surface energy. The records give the forms so found, but a film with no such start may have missed as much. With hydrogen on the faces, the levels depend on which of several nearly tied arrangements is lowest. In 33 of our first 94 watered films with several forms, those within 0.1 eV of each other differed by over 0.5 eV in the vacuum's step, and by up to 1.9 eV, or 30% of an ionisation energy. One-shot gaps are wider than self-consistent ones by 10% in TiO2, 32% in CeO2, and within 5% of them in our other compounds that had both."], "members": [{"member": "HfO2", "r²SCAN+rVV10": 4.02, "one-shot HSE06": 5.18, "HSE06": 5.06}, {"member": "ZrO2", "r²SCAN+rVV10": 3.67, "one-shot HSE06": 4.93, "HSE06": 4.89}, {"member": "Hf0.5Zr0.5O2", "r²SCAN+rVV10": 3.86, "one-shot HSE06": 5.14, "HSE06": 5.1}], "agreement": {"margin": 0.05, "all methods": {"on_each_member's_sign": {"agree": 3, "disagree": 0}, "on_each_pair's_order": {"agree": 2, "disagree": 0, "too_close_to_tell": 1}}, "one-shot HSE06 against r²SCAN+rVV10": {"on_each_member's_sign": {"agree": 3, "disagree": 0}, "on_each_pair's_order": {"agree": 2, "disagree": 0, "too_close_to_tell": 1}, "mean_difference": 1.23, "mean_absolute_difference_as_percent_of_the_mean_size": 32.0, "mean_absolute_difference_in_changes_between_members_as_percent_of_their_mean_size": 34.3}, "HSE06 against r²SCAN+rVV10": {"on_each_member's_sign": {"agree": 3, "disagree": 0}, "on_each_pair's_order": {"agree": 2, "disagree": 0, "too_close_to_tell": 1}, "mean_difference": 1.17, "mean_absolute_difference_as_percent_of_the_mean_size": 30.3, "mean_absolute_difference_in_changes_between_members_as_percent_of_their_mean_size": 57.1}}}, {"quantity": "the crystal's ionisation energy through the film's faces, as their mean, in eV", "methods_and_checks": ["Single points, in VASP unless another code is named, on r²SCAN+rVV10 structures that the learned potential PET-MAD searched, at 0 K with static nuclei. One-shot HSE06 is HSE06's energy and levels on r²SCAN+rVV10's orbitals, without self-consistency. The crystals' ionisation energies in HSE06, one-shot or self-consistent, against 9 from photoemission on oxides and GaN: 7% off on average (our mark is 10%), and 3 are too large in size; the changes between them are 71% off (mark 50%), and 24 of 27 go the right way. This missed our marks. A search with twice the effort, from another seed, found a lower form, by over 0.02 J/m², in 3 of 34 films with an ending or moved ions that keep their phase. The largest gain was 0.09 J/m², or 8% of their mean surface energy. The records give the forms so found, but a film with no such start may have missed as much. With hydrogen on the faces, the levels depend on which of several nearly tied arrangements is lowest. In 33 of our first 94 watered films with several forms, those within 0.1 eV of each other differed by over 0.5 eV in the vacuum's step, and by up to 1.9 eV, or 30% of an ionisation energy. One-shot gaps are wider than self-consistent ones by 10% in TiO2, 32% in CeO2, and within 5% of them in our other compounds that had both."], "members": [{"member": "HfO2", "r²SCAN+rVV10": 6.81, "one-shot HSE06": 7.57, "HSE06": 7.53}, {"member": "ZrO2", "r²SCAN+rVV10": 6.71, "one-shot HSE06": 7.46, "HSE06": 7.42}, {"member": "Hf0.5Zr0.5O2", "r²SCAN+rVV10": 6.71, "one-shot HSE06": 7.46, "HSE06": 7.42}], "agreement": {"margin": 0.05, "all methods": {"on_each_member's_sign": {"agree": 3, "disagree": 0}, "on_each_pair's_order": {"agree": 2, "disagree": 0, "too_close_to_tell": 1}}, "one-shot HSE06 against r²SCAN+rVV10": {"on_each_member's_sign": {"agree": 3, "disagree": 0}, "on_each_pair's_order": {"agree": 2, "disagree": 0, "too_close_to_tell": 1}, "mean_difference": 0.753, "mean_absolute_difference_as_percent_of_the_mean_size": 11.2, "mean_absolute_difference_in_changes_between_members_as_percent_of_their_mean_size": 10.0}, "HSE06 against r²SCAN+rVV10": {"on_each_member's_sign": {"agree": 3, "disagree": 0}, "on_each_pair's_order": {"agree": 2, "disagree": 0, "too_close_to_tell": 1}, "mean_difference": 0.713, "mean_absolute_difference_as_percent_of_the_mean_size": 10.6, "mean_absolute_difference_in_changes_between_members_as_percent_of_their_mean_size": 10.0}}}, {"quantity": "the mean strain of the free lattice, in per cent", "methods_and_checks": ["Single points, in VASP unless another code is named, on r²SCAN+rVV10 structures that the learned potential PET-MAD searched, at 0 K with static nuclei. One-shot HSE06 is HSE06's energy and levels on r²SCAN+rVV10's orbitals, without self-consistency. It hasn't been checked against measurements. A search with twice the effort, from another seed, found a lower form, by over 0.02 J/m², in 3 of 34 films with an ending or moved ions that keep their phase. The largest gain was 0.09 J/m², or 8% of their mean surface energy. The records give the forms so found, but a film with no such start may have missed as much."], "members": [{"member": "HfO2", "r²SCAN+rVV10": -0.23}, {"member": "ZrO2", "r²SCAN+rVV10": -0.24}, {"member": "Hf0.5Zr0.5O2", "r²SCAN+rVV10": -0.24}]}, {"quantity": "the vacuum's level beside the polarisation's negative face, over that beside its positive one, in eV", "methods_and_checks": ["Single points, in VASP unless another code is named, on r²SCAN+rVV10 structures that the learned potential PET-MAD searched, at 0 K with static nuclei. One-shot HSE06 is HSE06's energy and levels on r²SCAN+rVV10's orbitals, without self-consistency. It hasn't been checked against measurements. A search with twice the effort, from another seed, found a lower form, by over 0.02 J/m², in 3 of 34 films with an ending or moved ions that keep their phase. The largest gain was 0.09 J/m², or 8% of their mean surface energy. The records give the forms so found, but a film with no such start may have missed as much. With hydrogen on the faces, the levels depend on which of several nearly tied arrangements is lowest. In 33 of our first 94 watered films with several forms, those within 0.1 eV of each other differed by over 0.5 eV in the vacuum's step, and by up to 1.9 eV, or 30% of an ionisation energy."], "members": [{"member": "HfO2", "r²SCAN+rVV10": -0.11, "r²SCAN": -0.11, "PBEsol": -0.13, "LDA": -0.13}, {"member": "ZrO2", "r²SCAN+rVV10": 0.0, "r²SCAN": 0.0, "PBEsol": -0.03, "LDA": -0.03}, {"member": "Hf0.5Zr0.5O2", "r²SCAN+rVV10": -0.18, "r²SCAN": -0.18, "PBEsol": -0.2, "LDA": -0.21}], "agreement": {"margin": 0.05, "all methods": {"on_each_member's_sign": {"agree": 2, "disagree": 0, "too_close_to_tell": 1}, "on_each_pair's_order": {"agree": 3, "disagree": 0}}, "r²SCAN against r²SCAN+rVV10": {"on_each_member's_sign": {"agree": 2, "disagree": 0, "too_close_to_tell": 1}, "on_each_pair's_order": {"agree": 3, "disagree": 0}, "mean_difference": 0.0, "mean_absolute_difference_as_percent_of_the_mean_size": 0.0, "mean_absolute_difference_in_changes_between_members_as_percent_of_their_mean_size": 0.0}, "PBEsol against r²SCAN+rVV10": {"on_each_member's_sign": {"agree": 2, "disagree": 0, "too_close_to_tell": 1}, "on_each_pair's_order": {"agree": 3, "disagree": 0}, "mean_difference": -0.0233, "mean_absolute_difference_as_percent_of_the_mean_size": 24.1, "mean_absolute_difference_in_changes_between_members_as_percent_of_their_mean_size": 5.6}, "LDA against r²SCAN+rVV10": {"on_each_member's_sign": {"agree": 2, "disagree": 0, "too_close_to_tell": 1}, "on_each_pair's_order": {"agree": 3, "disagree": 0}, "mean_difference": -0.0267, "mean_absolute_difference_as_percent_of_the_mean_size": 27.6, "mean_absolute_difference_in_changes_between_members_as_percent_of_their_mean_size": 5.6}}}, {"quantity": "the polar shift in the film's middle, as a percentage of the crystal's", "methods_and_checks": ["Single points, in VASP unless another code is named, on r²SCAN+rVV10 structures that the learned potential PET-MAD searched, at 0 K with static nuclei. One-shot HSE06 is HSE06's energy and levels on r²SCAN+rVV10's orbitals, without self-consistency. It hasn't been checked against measurements. A search with twice the effort, from another seed, found a lower form, by over 0.02 J/m², in 3 of 34 films with an ending or moved ions that keep their phase. The largest gain was 0.09 J/m², or 8% of their mean surface energy. The records give the forms so found, but a film with no such start may have missed as much. With hydrogen on the faces, the levels depend on which of several nearly tied arrangements is lowest. In 33 of our first 94 watered films with several forms, those within 0.1 eV of each other differed by over 0.5 eV in the vacuum's step, and by up to 1.9 eV, or 30% of an ionisation energy."], "members": [{"member": "HfO2", "r²SCAN+rVV10": 110.0}, {"member": "ZrO2", "r²SCAN+rVV10": 111.0}, {"member": "Hf0.5Zr0.5O2", "r²SCAN+rVV10": 110.0}]}]}